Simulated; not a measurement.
{"formula": "CsNaPuBr6", "space_group": "P-31c", "property": "relaxed structure and formation energy", "method": {"name": "r²SCAN+rVV10", "program": "dft", "known_error": "On compounds of Pa to Cm in our tests, with or without rVV10, it missed over 50 measured formation enthalpies by 0.07 to 0.08 eV per atom and 147 volumes by 2.2% on average."}, "notes": ["A learned potential took the relaxation's first steps, and DFT finished it. No distortion of lower symmetry was looked for, except any that an order of spins or orbitals brings, so the crystal may be unstable against one.", "The values with spin–orbit coupling rest on a further run, with no atom moved and the spins started along c. All the others leave it out. With Pa to Cm we haven't tested the coupling's effect on the formation energy against measurement, and it can differ much between functionals and between programs.", "The hull is built from a list of measured and predicted phases of these elements, in the same method. Most of those were relaxed by a learned potential and then loosely by DFT, which in a few left the potential's cell as it was.", "In our tests the cohesive energies of Th to Cm missed by up to 1 eV per atom.", "The density takes Pu's mass number as 244.", "The formation energy is relative to bcc Cs, bcc Na, distorted δ-Pu (not its usual form, antiferromagnetic in r²SCAN+rVV10, unlike the real metal) and solid Br₂.", "Our list of phases has no other structure of this formula, so none was compared.", "A partly filled 5f shell has several states in r²SCAN, and a calculation can end in one that is up to 0.1 eV per atom above the lowest, with another gap and another ranking of the magnetic orders.", "The moments on plutonium are the spins alone, without the orbital moment, which opposes the spin and is usually as large or larger. The real moments on plutonium, and their order, may be quite different, or they may vanish.", "Plutonium has no stable isotope, so this crystal is radioactive.", "r²SCAN+rVV10 can choose the wrong magnetic order, or give one to a crystal that really has none."], "caution": "Some of these results are doubtful; see the notes after them.", "structure": {"cell": {"a": 7.386, "c": 15.588}, "sites": [["Cs", "2b", 0, 0, 0], ["Na", "2c", "1/3", "2/3", 0.25], ["Pu", "2d", "2/3", "1/3", 0.25], ["Br", "12i", 0.0163, 0.3755, 0.6474]], "relaxed_in": "r²SCAN+rVV10", "before_relaxation": {"source": "a calculated one from the Alexandria database", "space_group": "P-31c", "cell": {"a": 7.573, "c": 16.002}, "sites": [["Cs", "2b", 0, 0, 0], ["Na", "2c", "1/3", "2/3", 0.25], ["Pu", "2d", "2/3", "1/3", 0.25], ["Br", "12i", 0.0243, 0.3804, 0.6493]]}}, "values": {"formation_energy_eV_per_atom": -1.74, "energy_above_hull_meV_per_atom": 53, "cohesive_energy_eV_per_atom": 3.35, "band_gap_eV": 1.02, "gap_is_direct": false, "least_direct_gap_eV": 1.08, "density_g_per_cm3": 3.97, "volume_Å3_per_atom": 40.91, "magnetic_order": "ferromagnetic", "kind_of_order_is_decided_in_this_method": false, "net_moment_μB_per_formula_unit": 4.0, "formation_energy_with_spin_orbit_eV_per_atom": -1.75, "band_gap_with_spin_orbit_eV": 1.13, "dimensions_of_bonding": 3, "is_polar": false, "nearest_neighbours_Å": {"Pu–Br": 2.76, "Na–Br": 2.92, "Cs–Br": 3.56}, "neighbours": {"Cs": "6 Br at 3.56 Å [CsBr₆ octahedron, angles 83 to 97°]", "Na": "6 Br at 2.92 Å [NaBr₆ octahedron, angles 80 to 95°]", "Pu": "6 Br at 2.76 Å [PuBr₆ octahedron, angles 86 to 95°]", "Br": "1 Pu at 2.76 Å, 1 Na at 2.92 Å and 1 Cs at 3.56 Å"}, "lowest_mixture_of_other_formulas": [{"formula": "Cs2PuBr6", "space_group": "Fm-3m", "share_of_atoms": 0.5, "formation_energy_eV_per_atom": -1.905, "structure_is_by_analogy": true}, {"formula": "Na2PuBr6", "space_group": "Pnnm", "share_of_atoms": 0.5, "formation_energy_eV_per_atom": -1.68, "structure_is_from": "Alexandria"}], "energy_above_that_mixture_meV_per_atom": 53}, "notes_on_the_results": {"notes": ["Through its 6 Br, Na shares edges with 3 Pu. Through its 6 Br, Pu shares edges with 3 Na. That count leaves out Cs.", "The magnetic order is undecided, since the lowest states are too close to rank with confidence.", "A distortion to a lower symmetry strains the crystal by up to 1.7% and shifts atoms by up to 0.06 Å, which is averaged out in the structure that is given.", "The band gap is indirect, from Γ to M. Both edges of the gap belong to the majority spin. The least direct gap within one spin lies at Γ. r²SCAN puts the filled 5f levels of plutonium too high and the empty ones too low, so the real gap may be much wider than r²SCAN's, as it was by 1.5 to 2 eV in our tests of three dioxides."]}, "run_times": {"relaxation_and_ground_state": ["The learned potential PET-OMat, first guess at the structure, which DFT may not use (18 atoms): 7 s on 4 vCPUs (AMD EPYC).", "r²SCAN+rVV10 single point (18 atoms, 18 k-points, spin-polarised): 3.5 min on 4 vCPUs (Intel Xeon).", "r²SCAN+rVV10 single point, 11 runs (spin-polarised): from 21 s (18 atoms, 32 k-points, light settings) to 9.3 min (36 atoms, 16 k-points, light settings) on 16 vCPUs, summing to 28 min.", "r²SCAN+rVV10 relaxation, 6 runs (spin-polarised): from 2.0 min (18 atoms, 75 k-points, 2 steps) to 22 min (36 atoms, 9 k-points, 13 steps) on 16 vCPUs, summing to 72 min.", "r²SCAN+rVV10 single point with band energies, 3 runs (18 atoms, spin-polarised): from 81 s (12 k-points, bands at 16 k-points) to 2.2 min (60 k-points, bands at 72 k-points) on 16 vCPUs, summing to 5.4 min.", "r²SCAN+rVV10+SOC single point with band energies, 2 runs (18 atoms, 12 k-points): 5.7 min (bands at 16 k-points) and 12 min (with a search for the band edges over many further k-points) on 16 vCPUs.", "Together these used 33 vCPU-hours."]}}